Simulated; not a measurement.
{"formula": "Pd8In2As", "space_group": "P4/mmm", "property": "electric field gradients and quadrupole couplings", "method": {"name": "r²SCAN", "program": "dft", "known_error": "In our tests on 74 crystals, 83 quadrupole couplings of various elements lay typically 10% from the measured ones, and within 25% four times in five, though small ones can be far off."}, "notes": ["The gradients are for atoms at rest. Vzz is the tensor's principal value of largest size. A coupling is the size of eQVzz/h, for the isotope's tabulated quadrupole moment Q (Stone, IAEA, INDC(NDS)-0833, 2021). A site's number counts its element's sites in the structure's order.", "Spin–orbit coupling is left out, which can move the gradients at and beside In. In our tests it moved some heavy elements' by next to nothing, and Bi's in Bi₂Se₃ by over half."], "caution": "Some of these results are doubtful; see the notes after them.", "values": {"sites": {"Pd1": {"Vzz_1e21_V_per_m2": null}, "Pd2": {"Vzz_1e21_V_per_m2": null}, "Pd3": {"Vzz_1e21_V_per_m2": null}, "In": {"Vzz_1e21_V_per_m2": null}, "As": {"Vzz_1e21_V_per_m2": -0.57, "asymmetry": 0.0, "Vzz_axis": "along c", "isotope": "75As", "quadrupole_coupling_size_MHz": 4.28, "highest_NQR_line_MHz": 2.14}}}, "structure": {"cell": {"a": 4.013, "c": 10.988}, "sites": [["Pd", "2e", 0, 0.5, 0.5], ["Pd", "2g", 0, 0, 0.3192], ["Pd", "4i", 0, 0.5, 0.1351], ["In", "2h", 0.5, 0.5, 0.3197], ["As", "1a", 0, 0, 0]], "relaxed_in": "r²SCAN", "starting_structure": "a calculated one, made by putting other elements into a structure from the Materials Project or the Crystallography Open Database and relaxing it with the learned potential PET-OMat"}, "ground_state": {"method": "r²SCAN", "program": "dft", "energy_above_hull_meV_per_atom": 5, "magnetic_order": "none"}, "notes_on_the_results": {"notes": ["In 10²¹ V/m², Vzz comes out as −5.49 (asymmetry 0.01) at Pd1, −5.57 (asymmetry 0.00) at Pd2 and +1.94 (asymmetry 0.74) at Pd3. That isn't given as a value, since it's what is left of large parts that cancel, on which our codes have disagreed.", "In 10²¹ V/m², Vzz comes out as −0.53 (asymmetry 0.00) at In. That isn't given as a value, since it changes much with the k-points.", "At As, a coarser mesh of k-points changes the gradient by 24%.", "By Löwdin's projections, As's p orbital along the axis of Vzz holds 1.19 electrons, and the two across it 1.16 each on average. These counts move charge from anions to cations, so they compare only between sites with like neighbours, and to about 0.03 electron. In our tests an imbalance of under 0.2 electron followed the gradient poorly."]}, "run_times": {"this_property": ["r²SCAN single point with electric field gradients, 2 runs (11 atoms): 49 s (486 k-points) and 72 s (968 k-points) on 4 vCPUs (Intel Xeon).", "r²SCAN single point (11 atoms, 486 k-points): 51 s on 4 vCPUs (Intel Xeon).", "Together these used 11 vCPU-minutes."]}}